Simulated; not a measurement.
{"formula": "Na2HBO2", "space_group": "Cmcm", "property": "orbital make-up of the electronic states", "method": {"name": "r²SCAN, with Löwdin's projections of the states", "program": "our DFT code", "known_error": "In our tests on 61 crystals, our DFT code and VASP agreed within 0.05 eV on a centre and 1 point on a share nine times in ten, but another choice of orbitals often changes a share by 10 to 60% of itself, and typically moves a centre by 0.1 eV, or by 0.3 for an early metal's d and 0.7 for a metal's p."}, "notes": ["Our DFT code projects the states on free atoms' orbitals, made orthogonal by Löwdin's method, and our own script averages over energy, so counts and shares are approximate.", "A shell's centre is the mean energy of the middle 80% of its filled states, over all its element's atoms, and its marks are the means around their 10% and 90% points. Its count includes its share of the bonds, so a formally empty shell has one too.", "What a shell has below the lowest energy that is counted, as in the 2s bands of N, O and F, is left out, so its count can be short.", "Energies are from the valence-band top, and states are counted down to −12 eV. A shell may have gaps between its marks, so its centre is a mean and needn't be a level. Weight in a distant band can pull a mark far out, and the centre too.", "The shares of the highest filled and the lowest empty state are means over any states that are degenerate with them. Those within 0.3 eV can differ, since a flatter band nearby can outweigh that state.", "The remaining notes are on the crystal's structure and ground state.", "The gap in r²SCAN is typically 20 to 30% too narrow, by our tests."], "caution": "Some of these results are doubtful; see the notes after them.", "values": {"filled_shells": {"H 1s": {"electrons_per_atom": 1.1, "centre_eV": -3.1, "lower_mark_eV": -6.4, "upper_mark_eV": -0.1}, "B 2p": {"electrons_per_atom": 1.4, "centre_eV": -3.78, "lower_mark_eV": -6.0, "upper_mark_eV": -2.5}, "O 2p": {"electrons_per_atom": 5.1, "centre_eV": -2.12, "lower_mark_eV": -4.6, "upper_mark_eV": -0.3}}, "shares_within_0.3_eV_of_the_valence_band_top_percent": {"O 2p": 68, "H 1s": 26, "B 2p": 2, "the rest": 4}, "shares_within_0.3_eV_of_the_conduction_band_bottom_percent": {"B 2p": 5, "O 2p": 5, "H 1s": 3, "the rest": 87}, "shares_of_the_highest_filled_state_percent": {"O 2p": 65, "H 1s": 29, "B 2p": 2, "the rest": 4}, "shares_of_the_lowest_empty_state_percent": {"H 1s": 3, "O 2p": 3, "B 2p": 2, "the rest": 92}}, "structure": {"cell": {"a": 10.089, "b": 5.584, "c": 4.825}, "sites": [["Na", "8g", 0.1592, 0.1859, 0.25], ["H", "4c", 0, 0.4522, 0.25], ["B", "4c", 0, 0.6762, 0.25], ["O", "8g", 0.1209, 0.7793, 0.25]], "relaxed_in": "r²SCAN", "starting_structure": "a calculated one from the Alexandria database"}, "ground_state": {"method": "r²SCAN", "program": "our DFT code", "energy_above_hull_meV_per_atom": 72, "magnetic_order": "none"}, "notes_on_the_results": {"notes": ["The rest of the states lies in shells that aren't named, such as most elements' outer s, or in no orbital, as between the atoms. At the conduction-band bottom it is so large that the named shells are a poor description. Most metals' empty p shells aren't projected on, so their neighbours' counts and shares take in part of that weight."]}, "run_times": {"this_property": ["Our DFT code, r²SCAN single point with density of states (12 atoms, 5×5×5 k-mesh, 12×12×12 k-mesh for the density of states): 18 s on 16 vCPUs (Intel Xeon)."]}}